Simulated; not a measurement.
{"series": "As on N's site in different crystals, at a charge of +2, as a scatterer of heat", "what_changes": "the host, in order of its own conductivity", "about": "These values are gathered from the members' own records, and the series may have further members that aren't given here. A pair of members is compared in the methods that have both. The methods disagree on it if two put it in opposite orders, each by more than any stated margin, and it's otherwise too close to tell if one is within that margin. Signs are counted likewise. A percentage is null where the mean size is within the margin. Agreement between methods doesn't show that they're right.", "quantities": [{"quantity": "the thermal resistivity that 1e20 defects per cm³ add at 300 K, in m K/kW", "methods_and_checks": ["Each value is from VASP's force constants in that method, our T-matrix for one defect, and phono3py's Boltzmann equation, with our own sum over the three lowest branches. HSE06 and PBEsol take part of their force constants from r²SCAN, so the three aren't independent. Scattering by free carriers is left out, and for dopants that give them the measured added resistivity is typically four times r²SCAN's. For other impurities r²SCAN's is typically off by a factor of 1.6, either way. Both missed our pass mark of 1.5. Defects nearly always lower the conductivity, so the tally of signs says little here."], "members": [{"member": "β-Si3N4", "note": "It's at 6h (0.3303, 0.299, 0.25). In r²SCAN the guest has moved 1.2 Å off the site of the N that it replaces, so it isn't a plain substitution, and is more like an interstitial beside a vacancy. Our conductivity of pure β-Si3N4 is 1.5 to 2 times the measured one.", "r²SCAN": 12.1}, {"member": "AlN", "note": "It's rough in r²SCAN, for a reason that its own record gives.", "r²SCAN": 9.13}, {"member": "cubic BN", "note": "It's rough in r²SCAN and HSE06, for a reason that its own record gives.", "r²SCAN": 3.36, "HSE06": 2.77}]}, {"quantity": "the fall in the conductivity, as a mean over directions, at 300 K with 1e20 defects per cm³, in per cent", "methods_and_checks": ["Each value is from VASP's force constants in that method, our T-matrix for one defect, and phono3py's Boltzmann equation, with our own sum over the three lowest branches. HSE06 and PBEsol take part of their force constants from r²SCAN, so the three aren't independent. Scattering by free carriers is left out, and for dopants that give them the measured added resistivity is typically four times r²SCAN's. For other impurities r²SCAN's is typically off by a factor of 1.6, either way. Both missed our pass mark of 1.5. Defects nearly always lower the conductivity, so the tally of signs says little here."], "members": [{"member": "β-Si3N4", "note": "It's at 6h (0.3303, 0.299, 0.25). In r²SCAN the guest has moved 1.2 Å off the site of the N that it replaces, so it isn't a plain substitution, and is more like an interstitial beside a vacancy. Our conductivity of pure β-Si3N4 is 1.5 to 2 times the measured one.", "r²SCAN": 71.5}, {"member": "AlN", "note": "It's rough in r²SCAN, for a reason that its own record gives.", "r²SCAN": 75.6}, {"member": "cubic BN", "note": "It's rough in r²SCAN and HSE06, for a reason that its own record gives.", "r²SCAN": 72.6, "HSE06": 70.9}]}, {"quantity": "the guest's mean stiffness against being moved alone, as a change in per cent from that of the atom that it replaces", "methods_and_checks": ["Each value is from VASP's force constants in that method, our T-matrix for one defect, and phono3py's Boltzmann equation, with our own sum over the three lowest branches. HSE06 and PBEsol take part of their force constants from r²SCAN, so the three aren't independent. Scattering by free carriers is left out, and for dopants that give them the measured added resistivity is typically four times r²SCAN's. For other impurities r²SCAN's is typically off by a factor of 1.6, either way. Both missed our pass mark of 1.5."], "members": [{"member": "β-Si3N4", "note": "It's at 6h (0.3303, 0.299, 0.25). In r²SCAN the guest has moved 1.2 Å off the site of the N that it replaces, so it isn't a plain substitution, and is more like an interstitial beside a vacancy. Our conductivity of pure β-Si3N4 is 1.5 to 2 times the measured one.", "r²SCAN": -58.0}, {"member": "AlN", "note": "It's rough in r²SCAN, for a reason that its own record gives.", "r²SCAN": -43.0}, {"member": "cubic BN", "note": "It's rough in r²SCAN and HSE06, for a reason that its own record gives.", "r²SCAN": -4.0, "HSE06": -6.0}]}]}